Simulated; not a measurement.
{"molecule": "SnFI3", "what": "The cross section and rate for the ionisation of fluorotriiodotin by electrons, with its polarisability, in the gas", "formula": "FI3Sn", "about": "Each species is calculated as one molecule in vacuum, in its lowest form found. Molecules are chosen to fill series, and some have never been made.", "series": ["The ions of MFI3, in the gas", "The ions of SnI3X, in the gas", "The ions of SnFX3, in the gas", "The ions of SnF₄₋ₙIₙ, in the gas", "The ions of SnFIₙ, in the gas"], "method": {"structure": "The lowest form found of the neutral, a singlet, from starts that the learned potential OrbMol-v2 proposed. It was relaxed in ωB97X-D3(BJ), in PySCF.", "cross_section": "The binary-encounter-Bethe (BEB) model of Kim and Rudd (Phys. Rev. A 50, 3954), a formula with no fitted constant, on the binding and kinetic energies of Hartree–Fock orbitals from PySCF 2.15.1. Those are in def2-TZVP. The level with the largest share (55%) of the orbital that ωB97X-D3(BJ)'s ion lacks is moved to ωB97M-V's vertical ionisation energy, as is any that lies above that, and the others keep Hartree–Fock's energies, which are often too deep. The rates depend strongly on those levels, so they're rougher than the peak. It's the total over all the ions that a collision gives, but leaves out excitation followed by autoionisation. Orbitals of like energies are listed together. Atoms beyond Ne have that basis uncontracted, and SBKJC core potentials, after Huo and Kim (Chem. Phys. Lett. 319, 576). Ionisation from those cores is left out.", "on_G₀W₀'s_levels": "The same sum, on ωB97X-D3(BJ)'s orbitals in that basis, with their binding energies from PySCF's G₀W₀ (density-fitted, by analytic continuation), and with no level moved. Each estimates a band of the photoelectron spectrum, without spin–orbit coupling, though beyond about 20 eV a real band often breaks up into satellites. Levels that DFT puts deeper than 40 eV only keep DFT's energies, and are marked so. A level's make-up is Löwdin's, in the free atoms' orbitals.", "dipole_and_polarisability": "ωB97M-V without its VV10 term, in PySCF, with all electrons in x2c-TZVPPall and diffuse functions. The polarisability is the electronic part alone, from the dipole in small static fields."}, "checks_against_measurements": ["On 13 measured peak cross sections of main-group molecules (etchants, CO2 and halides of Si, Ga, Ge and Sn), BEB on Hartree–Fock's levels is off by a mean of 1.54 Å² (20.6%), and it misses the limits that were set beforehand (20% in values, 50% in their differences, and 85% of those with the right sign). Its mean signed error is -9.8%, and its largest is 3.71 Å². Its differences between related molecules are 38% off, and 10 of the 11 that are clearly not zero have the right sign. On those 13, BEB on G₀W₀'s levels is off by 22.7%, and misses the limits too. On 7 more (alcohols, oxides of nitrogen and C2H2), which are too few to judge, the two are off by 12.5% and 20.6%, or 16.1% and 19.5% with a rough value for SiMe4.", "The rates, and the cross sections away from the peak, aren't checked.", "On 240 measured photoelectron bands up to 20 eV, of 50 small closed-shell molecules with no metal (matched in order), G₀W₀ is off by a mean of 0.24 eV (1.6%) and at most 1.0 eV, which passes the limit of 3% that was set beforehand. On 58 measured first bands of closed shells, many with heavy atoms, G₀W₀ is off by a mean of 0.15 eV (1.3%) and at most 0.5 eV, which passes the limit of 3% that was set beforehand. Radicals' aren't checked.", "On 16 measured polarisabilities (of hydrides, halides, three metallocenes and OsO4), ωB97M-V is off by a mean of 0.31 Å³ (3.6%), which passes the limit of 6% that was set beforehand, as do its trends. It had no case like this one, so this counts as unchecked."], "vertical_ionisation_energy_eV": {"ωB97M-V": 9.97, "PBE0-D3(BJ)": 9.53, "r²SCAN-D4": 9.31, "B2GP-PLYP-D3(BJ)": 9.89, "CCSD(T)": 9.87}, "Hartree–Fock_orbitals_[binding_eV,kinetic_eV,electrons]": [[10.6, 13.8, 2, "moved to the ionisation energy"], [10.8, 13.6, 4], [11.1, 13.2, 4], [11.4, 14.1, 2], [12.7, 14.9, 4], [15.4, 32.1, 2], [17.0, 79.0, 4], [18.8, 51.6, 2], [24.9, 10.3, 4], [25.7, 9.4, 2], [41.6, 104.0, 2], [714.5, 1013.5, 2]], "BEB_cross_section_Å²": {"10 eV": 0.00673, "12 eV": 1.18, "15 eV": 4.51, "20 eV": 9.23, "30 eV": 14.7, "50 eV": 18.1, "70 eV": 18.1, "100 eV": 16.8, "200 eV": 12.6, "500 eV": 7.04, "1000 eV": 4.2}, "its_peak": {"eV": 60, "Å²": 18.3}, "BEB_rate_coefficient_for_Maxwellian_electrons_m³_per_s": {"kT = 2 eV": {"value": 6.6e-16, "with_the_methods'_highest_and_lowest_ionisation_energies": [6.6e-16, 7.6e-16]}, "kT = 3 eV": {"value": 5.4e-15, "with_the_methods'_highest_and_lowest_ionisation_energies": [5.4e-15, 5.9e-15]}, "kT = 5 eV": {"value": 3.3e-14, "with_the_methods'_highest_and_lowest_ionisation_energies": [3.3e-14, 3.5e-14]}, "kT = 10 eV": {"value": 1.5e-13, "with_the_methods'_highest_and_lowest_ionisation_energies": [1.5e-13, 1.6e-13]}}, "on_G₀W₀'s_levels": {"G₀W₀_levels_[binding_eV,kinetic_eV,electrons,make-up]": [[10.3, 13.9, 6, "99% I 5p"], [10.6, 13.7, 4, "99% I 5p"], [10.9, 16.0, 2, "89% I 5p"], [12.1, 22.8, 4, "69% I 5p"], [14.2, 49.4, 2, "52% F 2p, 28% I 5p"], [14.5, 71.0, 4, "83% F 2p"], [16.9, 34.0, 2, "32% F 2p, 28% Sn 5s"], [21.7, 10.5, 4, "87% I 5s"], [22.4, 9.6, 2, "77% I 5s"], [35.3, 104.4, 2, "91% F 2s"], [673.0, 1012.9, 2, "100% F 1s", "DFT's"]], "BEB_cross_section_Å²": {"12 eV": 1.59, "15 eV": 5.22, "20 eV": 10.3, "30 eV": 16.2, "50 eV": 19.8, "70 eV": 19.8, "100 eV": 18.3, "200 eV": 13.6, "500 eV": 7.64, "1000 eV": 4.54}, "its_peak": {"eV": 58, "Å²": 20.0}, "BEB_rate_coefficient_for_Maxwellian_electrons_m³_per_s": {"kT = 2 eV": 8.1e-16, "kT = 3 eV": 6.3e-15, "kT = 5 eV": 3.7e-14, "kT = 10 eV": 1.7e-13}, "agreement": "Its first level, at 10.20 eV, is within 1% of ωB97M-V's vertical ionisation energy without its spin–orbit shift. Its peak is 9% above that on Hartree–Fock's levels, and its rate at kT = 3 eV is 17% above theirs."}, "in_ωB97M-V": {"dipole_moment_D": 1.91, "mean_polarisability_Å³": 21.6}, "atoms_in_ωB97X-D3(BJ)_Å": "Sn 0.000 0.000 0.000; F 0.453 -1.852 0.105; I 0.149 0.640 -2.519; I 1.751 1.261 1.456; I -2.417 0.209 0.943", "run_times": ["ωB97X-D3(BJ) relaxations of a neutral species, with its vibrations, and its single points in four functionals and with spin–orbit coupling, and its ions at that structure, its Hartree–Fock orbitals and its dipole in small fields, in PySCF (5 atoms): 911 s on 8 vCPUs (AMD EPYC).", "ωB97X-D3(BJ) single points of a neutral and its cation, with the neutral's Hartree–Fock orbitals and G0W0 levels, in PySCF (5 atoms): 114 s on 8 vCPUs (AMD EPYC)."]}